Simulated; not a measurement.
{"title": "Selective deposition: binding and first reactions of SiH₃(NiPr₂) [(diisopropylamino)silane] on bare Ru(0001)", "notation": "A star marks what is bound to the surface. NiPr₂ is diisopropylamido.", "series": [{"series": "Selective deposition: SiH₃(NiPr₂) [(diisopropylamino)silane] on each surface", "what_changes": "the surface"}, {"series": "Selective deposition: each precursor on bare Ru(0001)", "what_changes": "the precursor"}], "method": {"slab": "The slab was cut from the bulk crystal, with 4 atomic layers. The lowest 2 are held at the bulk's places. For this record DFT relaxed all but the 32 held atoms of the slab's 64 (Ru₆₄), in a periodic cell of 10.79 by 10.79 Å at 120° (1.01 nm²) that is 27.5 Å high.", "dft": "Plane-wave PAW DFT, with a cutoff of 510 eV (around which the plane waves fade out), a 3×3 mesh of k-points shifted from Γ by 0.5 and 0.5 of a step, Gaussian smearing of 0.2 eV and a dipole correction. Each gas is one molecule in a box, at the same cutoff. Structures were converged on r²SCAN+rVV10's own forces, to 0.03 eV/Å unless a doubt says otherwise, by our optimiser, in which a learned potential only chooses the next point. Each energy is then a single point with a search for lower electronic states, magnetic ones included. The values in optB88-vdW, rev-vdW-DF2 and RPBE are such single points on r²SCAN+rVV10's structures, and not those methods' own minima or saddles. RPBE has no dispersion term, so can put a state that dispersion binds, as it does a large adsorbed molecule, far too high.", "search_for_poses": "Poses of the whole molecule were proposed by the learned potential PET-MAD-S 1.6.0 and another learned potential, from 240 starts and by brief heating. DFT relaxed 7 of the lowest. The bound state is the lowest that stayed whole, of those and of the reactions' own starts, and a lower one may exist.", "search_for_reactions": "The sorts of reaction were chosen by rule, from the molecule's groups and the face's sites. Each was searched with the potential PET-MAD (PET-MAD-S 1.6, learned from r²SCAN without spin), with D3(BJ) added, from many docked starts at a few sites of each kind and from the lowest poses, by climbing from half-made bonds and by driving them. DFT followed the likeliest paths of the likeliest sorts, going by their tops and by how firmly their products are held. A product is its own path's, where one was joined, and a lower one may lie at another site. A saddle has a negative curvature in DFT, and was followed down on both sides. No barrier was searched for between the gas, the bound state and a path's own start. A lower path, or another reaction altogether, may exist.", "warnings": "The optimiser's points go through the program's interface for dynamics, which can warn of a trajectory's energy whenever the search jumps to an unrelated structure. A real change of electronic state at a given structure shows against its single point, and is then listed as a doubt.", "states": "All of these are r²SCAN+rVV10's, unless a key names another method. An atom's number is its place in the cell, and a bonded neighbour is any atom within about 1.3 times the sum of the covalent radii, which at a saddle can be a mere contact. Energies count from the surface before the step, with any arriving gas far away. An imaginary wavenumber is from DFT's curvature along a direction that the optimiser's model gave, so its size is a lower limit. Where a molecule has no bound empty level, its LUMO is a state of its box. A d band's centre is taken from 10 eV below the Fermi level to 5 eV above. The dipole is the whole cell's, and is positive where its positive end is on top. Positions are those of the molecule and the atoms that hold it, with the vacuum along +z."}, "known_errors": ["This method's transition states missed our check against measurements: r²SCAN+rVV10 put 18 of 19, mostly of small molecules on silicon and metals, lower against the gas than experiments do, and was off by 0.38 eV on average (76% of their mean size, or 3.7 decades in a rate at 250 °C), and rev-vdW-DF2 by 0.30 eV (59%). A second check judged r²SCAN+rVV10's mean errors by pass marks that we fixed beforehand. Its measurements are mostly of small molecules, and its desorptions mostly of weakly bound ones, near 200 K. The 55 free-energy barriers to desorption from metals were 22% off, mostly too high, which passes, but is no better than guessing one value for all (rev-vdW-DF2 was 30% off, mostly too low, and misses). Without Au and Ag r²SCAN+rVV10's error is 32%, which would miss. The 31 on bare oxides and graphite were 18% off, which passes (rev-vdW-DF2 was 29% off, and misses). The 20 prefactors of desorption were 1.5 decades off, mostly too high, which only just passes, but is no better than guessing one value for all. The 16 free-energy barriers to a first reaction on metals were 26% off, mostly too low, which misses (rev-vdW-DF2 was 26% off, mostly too low, and misses). The 14 free-energy barriers to a layer's decomposition on metals were 51% off, mostly too high, which misses, and is no better than guessing one value for all (rev-vdW-DF2 was 50% off, and misses). The worst was four times too high, in a perfect layer that left its fragments no free site, and 3 more layers gave no value. The 10 chances that a precursor reacts at a collision were 4.2 decades off, too high in 8, which misses, and is no better than guessing one value for all (rev-vdW-DF2 was 4.0 decades off, too high in 8, and misses). About half of those references are our estimates from the dose that saturates a face, whereas the calculation is for its best site. The 12 chances that H₂ or CH₄ reacts at a collision with a metal were 1.6 decades off, too high in 12, which passes (rev-vdW-DF2 was 1.0 decades off, too high in 10, and passes). The 43 full layers' densities were 27% off, which misses. On metals the outcome was right for 42 of 43 molecules that react on heating, and 18 of 27 that leave whole, which misses. Another 5 of its slowest cases hadn't ended. No rate was checked for a precursor of Mo, Ru or Hf, on a native oxide, or for any precursor on a layer.", "In r²SCAN+rVV10, 39 bound states moved by 0.02 eV on average (1% of the binding), and by 0.2 eV at most. The tops of 34 fastest reactions moved by 0.11 eV (11% of the barrier): four were lower by 0.1 to 0.5 eV, and three were higher, the worst by 0.8 and 1.2 eV. Once a slower reaction's top fell by 0.5 eV, which made it the fastest. Both searches share their potentials and their rules for sites, so they can miss the same path.", "Outside the rates, energies are electronic ones, extrapolated to no smearing, with no zero-point, thermal or entropy terms and no spin–orbit coupling. They hold for this slab and coverage, and the slab's size wasn't varied for this case.", "The face is one ideal slab, without steps, defects or impurities other than any that its description names, and it carries one such molecule in each cell.", "These are calculated steps on ideal slabs, and no forecast of whether or where a film grows, even where the methods agree. A rule that we built on such steps called 22 of 50 published cases of selective deposition rightly (44%), where always saying “no selectivity” gets 25."], "doubts": ["Some of these results are doubtful; see the notes after them."], "binding": {"value": {"quantity": "adsorption energy, which is negative where it binds. With its sign turned it's the barrier to desorption, if none lies in the way of adsorption", "eV": {"r²SCAN+rVV10": -1.07, "optB88-vdW": -0.94, "rev-vdW-DF2": -0.83, "RPBE": 0.67}, "agreement": "The slab's 3 methods with dispersion agree on the sign, and span 0.24 eV, or 22% of r²SCAN+rVV10's value. RPBE, without dispersion, has the opposite sign to r²SCAN+rVV10."}, "relaxed_poses_above_the_lowest_in_r²SCAN+rVV10_eV": "0.00 (it reacted), 0.00 (it reacted), 0.56 (it reacted), 0.71 (it reacted), 3.49, 3.61, 3.61. These are the relaxations' own energies, before any search for a lower magnetic state.", "held_by": "no bond or hydrogen bond, going by distances", "shortest_distances_Å": {"its H to the face's Ru": 1.97}, "its_most_stretched_bond": "C–H, by 7%", "states": {"the surface alone": {"bonded_neighbours_Å": {"Ru49": "9 Ru at 2.57 to 2.70", "Ru50": "9 Ru at 2.57 to 2.70"}, "bader_charges_e": {"Ru49": -0.06, "Ru50": -0.06}, "work_function_eV": 5.15, "d_band_centres_from_the_fermi_level_eV": {"Ru49": -1.65, "Ru50": -1.65}, "dipole_e_Å": 0.02}, "the free molecule": {"bonded_neighbours_Å": {"Si65": "H67 1.48, H68 1.48, H66 1.49, N72 1.72", "H79": "C70 1.10", "H83": "C73 1.09"}, "bader_charges_e": {"Si65": 2.9, "H79": -0.02, "H83": -0.02}, "homo_lumo_gap_eV": {"r²SCAN+rVV10": 4.97}}, "the bound molecule": {"bonded_neighbours_Å": {"Ru49": "H83 1.97, 9 Ru at 2.59 to 2.72", "Ru50": "9 Ru at 2.56 to 2.73", "Si65": "H67 1.48, H68 1.48, H66 1.49, N72 1.75", "H79": "C70 1.12", "H83": "C73 1.17, Ru49 1.97"}, "bader_charges_e": {"Ru49": -0.03, "Ru50": -0.05, "Si65": 2.9, "H79": -0.04, "H83": -0.09, "sum over the atoms from the gas": 0.05}, "work_function_eV": 4.24, "dipole_e_Å": 0.52}}, "vibrations": {"method": "r²SCAN+rVV10, harmonic, with imaginary wavenumbers written as negative", "moving_atoms": "C6H17NSi", "zero_point_energy_less_the_reactants_eV": -0.08, "wavenumbers_per_cm": [3136, 3095, 3092, 3084, 3079, 3067, 3056, 3023, 3017, 2999, 2986, 2961, 2668, 2246, 2243, 2225, 2165, 1495, 1489, 1481, 1476, 1465, 1460, 1456, 1450, 1396, 1393, 1375, 1372, 1343, 1288, 1259, 1240, 1201, 1182, 1156, 1132, 1119, 1099, 1026, 992, 976, 955, 946, 939, 931, 913, 889, 878, 849, 715, 686, 626, 504, 492, 434, 412, 366, 350, 330, 320, 314, 264, 259, 196, 183, 130, 123, 107, 100, 58, 36, 24, 18, 11]}, "positions_Å": "Ru49 1.35 0.78 12.32; Ru50 -0.02 3.12 12.31; Si65 2.95 2.34 16.93; H66 4.12 2.60 16.04; H67 3.27 1.20 17.81; H68 2.73 3.53 17.79; C69 1.35 4.48 15.52; C70 0.60 3.16 15.65; C71 -0.62 3.36 16.55; N72 1.46 2.03 16.07; C73 1.20 0.77 15.42; C74 2.19 -0.32 15.78; C75 -0.23 0.27 15.58; H76 1.57 4.93 16.49; H77 2.30 4.36 14.97; H78 0.73 5.19 14.96; H79 0.24 2.89 14.63; H80 -0.30 3.67 17.54; H81 -1.22 2.46 16.65; H82 -1.25 4.15 16.13; H83 1.34 0.96 14.28; H84 2.09 -0.61 16.82; H85 3.22 -0.02 15.59; H86 1.99 -1.19 15.15; H87 -0.96 0.95 15.13; H88 -0.33 -0.69 15.07; H89 -0.47 0.14 16.63"}, "reactions": [{"sort": "scission of its Si–H bond", "equation": "SiH₃(NiPr₂) → SiH₂(NiPr₂)* + H*", "reacting_bonds": {"where_the_path's_search_began": "over one Ru atom", "bonds_to_break": ["Si65–H66"], "pairs_that_the_search_drew_together": ["Si65–Ru55", "H66–Ru55"]}, "outcome": "No barrier was found along this path. DFT followed it downhill to the reacted state. It starts 0.45 eV below the reactants apart, with the gas's nearest atom 3.1 Å from one of the surface's.", "doubts": ["Some of these results are doubtful; see the notes after them."], "values": [{"quantity": "reaction energy with all the products on the surface, from the reactants apart", "eV": {"r²SCAN+rVV10": -4.22, "optB88-vdW": -3.46, "rev-vdW-DF2": -3.67, "RPBE": -2.35}, "agreement": "The slab's 3 methods with dispersion agree on the sign, and span 0.76 eV, or 18% of r²SCAN+rVV10's value. RPBE, without dispersion, has the same sign as r²SCAN+rVV10."}], "states": [{"state": "the path's start", "is": "no minimum, but the point from which DFT's free relaxation began, as the potential's search placed it", "energy_eV": -0.45, "lengths_Å": {"Si65–H66": 1.51, "Si65–Ru55": 4.17, "H66–Ru55": 3.09}}, {"state": "the path's end", "is": "a minimum", "energy_eV": -4.22, "lengths_Å": {"Si65–H66": 3.16, "Si65–Ru55": 2.35, "H66–Ru55": 1.83}, "bonded_neighbours_Å": {"Ru55": "H66 1.83, Si65 2.35, 9 Ru at 2.64 to 2.77", "Si65": "N72 1.69, H67 1.79, Ru55 2.35, Ru50 2.36, Ru51 2.36", "H66": "Ru55 1.83, Ru60 1.92, Ru59 1.93"}, "bader_charges_e": {"Ru55": -0.17, "Si65": 1.79, "H66": -0.27, "sum over the atoms from the gas": 0.14}, "work_function_eV": 4.06, "dipole_e_Å": 0.62, "other_bonds_since_the_reactants": "Ru50–Si65, Ru50–H68, Ru51–Si65, Ru51–H67, Ru59–H66 and Ru60–H66 formed, and Si65–H67 and Si65–H68 parted"}], "positions_Å": {"the path's end": "Ru50 -0.02 3.06 12.38; Ru51 -1.41 5.47 12.38; Ru55 1.36 5.46 12.35; Ru59 4.06 5.44 12.32; Ru60 2.69 7.81 12.32; Si65 0.00 4.67 14.10; H66 2.66 6.22 13.39; H67 -1.63 5.42 14.05; H68 -0.30 2.72 13.98; C69 0.83 2.77 17.27; C70 1.32 3.81 16.26; C71 2.48 4.64 16.79; N72 0.21 4.65 15.78; C73 -0.47 5.53 16.75; C74 -0.35 7.00 16.37; C75 -1.93 5.12 16.95; H76 0.44 3.24 18.17; H77 0.05 2.15 16.83; H78 1.66 2.12 17.56; H79 1.69 3.26 15.38; H80 2.20 5.22 17.67; H81 2.83 5.34 16.02; H82 3.32 3.99 17.06; H83 0.05 5.38 17.70; H84 -0.88 7.21 15.44; H85 0.70 7.28 16.23; H86 -0.78 7.64 17.15; H87 -2.00 4.06 17.23; H88 -2.38 5.72 17.74; H89 -2.51 5.27 16.04"}, "notes_on_the_results": {"doubts": ["By the path's end, Ru50–Si65, Ru50–H68, Ru51–Si65 and Ru51–H67 formed, and Si65–H67 and Si65–H68 parted too. The energies include that."]}}], "other_sorts_that_were_searched": [{"sort": "scission of its Si–NiPr₂ bond", "equation": "SiH₃(NiPr₂) → SiH₃* + NiPr₂*", "outcome": "DFT followed it, but its top, its product or its rate was unsound, so its values are left out. As calculated it wasn't clearly faster than those that are given, though it might be."}, {"sort": "scission of one of its C–H bonds", "equation": "SiH₃(NiPr₂) → C₆H₁₆NSi* + H*, by C–H scission", "outcome": "The potential ranked it behind those above, so DFT didn't follow it."}], "rates": {"about": "Rates are by transition-state theory, from each named method's energies on r²SCAN+rVV10's structures, with a value for each temperature. The spread is the range of the methods' logarithms. rev-vdW-DF2 and optB88-vdW are close kin, so their agreement shows little. Gases are ideal, with their translation, rigid rotation, symmetry number and spin. Calculated vibrations are r²SCAN+rVV10's harmonic ones, of the whole molecule and of the surface's light atoms that it engages. A small imaginary one counts as real, and any under 50 cm⁻¹ is raised to that. Every site is taken to cover 0.2 nm², to match the calculated one, to ignore its neighbours and to trap each molecule that strikes it while it's empty. Desorption follows from that by detailed balance. “At once” marks a constant over kT/h, about 10¹³ s⁻¹, where this theory fails and no spread is given. A reaction's rate is how fast an unreacted site is converted for good, if that were its only reaction. A product can fall back until its by-product leaves, or until a further step uses it up, which is assumed to take a second. Only the time that a site spends unreacted is counted, so a rate can exceed that step's. A reaction with no barrier, whose product lies below the bound molecule, is taken straight from the gas, with no wait as that molecule, so its rate is an upper limit. An H atom that splits off an arriving molecule on a metal is assumed not to return. The rate includes the wait for a molecule, so it can't exceed the collisions, and methods that all reach that limit may still differ on the barrier. Tunnelling, other conformers and a weakly bound molecule's free gliding are left out, so the spread isn't the whole error. These are single steps on an ideal face, and not rates of growth.", "celsius": [150, 250, 350, 450], "gas_pressure_Pa": 10, "log10_collisions_with_a_site_per_second": [4.3, 4.3, 4.3, 4.2], "the_whole_molecule": {"vibrations": "calculated", "entropy_of_adsorption_J_per_mol_K_at_250_C_and_1_bar": -190, "desorption": {"log10_prefactor_per_second_at_250_C": 18.0, "arrhenius_activation_energy_eV_at_250_C": {"r²SCAN+rVV10": 1.07, "rev-vdW-DF2": 0.82, "optB88-vdW": 0.94}, "log10_rate_constant_per_second": {"r²SCAN+rVV10": [5.3, 7.7, 9.4, 10.5], "rev-vdW-DF2": [8.2, 10.1, 11.4, 12.2], "optB88-vdW": [6.8, 9.0, 10.4, 11.4], "spread": [2.9, 2.4, 2.0, 1.7]}}, "log10_share_of_sites_taken_if_it_did_not_react": {"r²SCAN+rVV10": [-1.0, -3.4, -5.1, -6.3], "rev-vdW-DF2": [-3.9, -5.8, -7.1, -8.0], "optB88-vdW": [-2.5, -4.7, -6.2, -7.2], "spread": [2.9, 2.4, 2.0, 1.7]}}, "reactions": [{"equation": "SiH₃(NiPr₂) → SiH₂(NiPr₂)* + H*", "note": "No barrier was found on the path to its product, so its rate is an upper limit.", "vibrations": "calculated", "log10_chance_that_a_colliding_molecule_reacts_before_it_leaves": {"r²SCAN+rVV10": [0.0, 0.0, 0.0, 0.0], "rev-vdW-DF2": [0.0, 0.0, 0.0, 0.0], "optB88-vdW": [0.0, 0.0, 0.0, 0.0], "spread": [0.0, 0.0, 0.0, 0.0]}, "log10_rate_per_site_per_second": {"r²SCAN+rVV10": [4.3, 4.3, 4.3, 4.2], "rev-vdW-DF2": [4.3, 4.3, 4.3, 4.2], "optB88-vdW": [4.3, 4.3, 4.3, 4.2], "spread": [0.0, 0.0, 0.0, 0.0]}}]}, "notes_on_the_results": {"doubts": ["The search for poses also met a reacted state (SiH₃(NiPr₂) → SiC₆H₁₄N* + H* + H* + H*) at about -4.6 eV in r²SCAN+rVV10, below the bound molecule and every product on the surface that is given. No path to it is given, so the molecule may be held more firmly than these values and rates suggest."]}, "run_times": ["placing of the adsorbate's starts, by geometry alone: 4 s on 4 vCPUs (Intel Xeon).", "relaxations with a learned potential, and not DFT (89 atoms): 38 s on one shared H100.", "search for poses with the learned potential PET-MAD-S 1.6.0 and D3 (89 atoms): 1,192 s on 16 vCPUs (AMD EPYC).", "r²SCAN+rVV10 relaxation, with the learned potential PET-MAD choosing the steps, 9 runs (64 to 89 atoms): 88 to 2,275 s each on 16 vCPUs (AMD EPYC, Intel Xeon).", "r²SCAN+rVV10 single point, with a search for lower electronic states, 6 runs (64 to 89 atoms): 700 to 2,681 s each on 16 vCPUs (AMD EPYC, Intel Xeon).", "r²SCAN+rVV10 relaxation of a molecule in the DFT code, with the learned potential PET-MAD choosing the steps (25 atoms): 90 s on 8 vCPUs (Intel Xeon).", "r²SCAN+rVV10 single point of a molecule in the DFT code, with a search for lower electronic states (25 atoms): 66 s on 8 vCPUs (Intel Xeon).", "search for the step's paths with the learned potential PET-MAD and D3(BJ), 3 runs (89 atoms): 1,896 to 3,185 s each on 16 vCPUs (AMD EPYC).", "r²SCAN+rVV10 search for saddles and their ends in the DFT code, with the learned potential PET-MAD choosing the steps, 2 runs (89 atoms): 1,966 to 2,913 s each on 32 vCPUs (Intel Xeon).", "anneals by molecular dynamics, and relaxations with a learned potential, and not DFT, 2 runs (89 atoms): 43 to 123 s each on one shared H100.", "rev-vdW-DF2 single point of a molecule in the DFT code, with a search for lower electronic states (25 atoms): 94 s on 8 vCPUs (Intel Xeon).", "optB88-vdW single point of a molecule in the DFT code, with a search for lower electronic states (25 atoms): 88 s on 8 vCPUs (Intel Xeon).", "RPBE single point of a molecule in the DFT code, with a search for lower electronic states (25 atoms): 54 s on 8 vCPUs (Intel Xeon).", "rev-vdW-DF2 single point, with a search for lower electronic states, 5 runs (64 to 89 atoms): 237 to 1,060 s each on 16 vCPUs (AMD EPYC, Intel Xeon).", "optB88-vdW single point, with a search for lower electronic states, 5 runs (64 to 89 atoms): 221 to 556 s each on 16 vCPUs (AMD EPYC, Intel Xeon).", "RPBE single point, with a search for lower electronic states, 5 runs (64 to 89 atoms): 198 to 529 s each on 16 vCPUs (AMD EPYC, Intel Xeon).", "search for the lowest product with the learned potential PET-MAD and D3(BJ) (89 atoms): 292 s on 16 vCPUs (Intel Xeon).", "r²SCAN+rVV10 search near a path's top in the DFT code, with the learned potential PET-MAD choosing the steps (89 atoms): 811 s on 16 vCPUs (AMD EPYC).", "r²SCAN+rVV10 force constants by finite differences in the DFT code, 4 runs (89 atoms): 3,015 to 6,865 s each on 16 vCPUs (AMD EPYC, Intel Xeon).", "r²SCAN+rVV10 force constants by finite differences in the DFT code (25 atoms): 1,204 s on 8 vCPUs (AMD EPYC)."]}